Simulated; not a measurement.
{"formula": "CuInW2O8", "space_group": "C2/c", "property": "self-trapping of a carrier as a small polaron", "of": {"carrier": "electron"}, "method": {"name": "r²SCAN supercell at one k-point, searched from several distortions in PBEsol, with the carrier's self-interaction avoided by taking its energy from an orbital of the distorted, neutral cell and its forces from a run with a twentieth of it", "program": "VASP 6.6.1, with our DFT code for the permittivities", "known_error": "In 34 cases in oxides and halides, of which only three were free holes, it agreed with measurement on whether a carrier traps itself."}, "notes": ["A starting distortion around a single atom was calculated for W and In, and for no other element.", "Only a few of the crystal's bonds and sites were distorted, so a trap elsewhere isn't ruled out.", "The values leave out spin–orbit coupling.", "The remaining notes are on the crystal's structure and ground state.", "r²SCAN puts Cu's and Ag's filled d levels too high, so such a compound's gap is typically 0.8 to 1.5 eV too narrow, and can close."], "structure": {"cell": {"a": 9.583, "b": 11.667, "c": 4.97, "beta": 91.46}, "sites": [["Cu", "4e", 0, 0.1554, 0.25], ["In", "4e", 0, 0.6619, 0.25], ["W", "8f", 0.2412, 0.0883, 0.7474], ["O", "8f", 0.1187, 0.1877, 0.5963], ["O", "8f", 0.1292, 0.3178, 0.1024], ["O", "8f", 0.1454, 0.4474, 0.5618], ["O", "8f", 0.1419, 0.0502, 0.0563]], "relaxed_in": "r²SCAN", "starting_structure": "a measured one from the Crystallography Open Database"}, "values": {"trapping_energy_eV": 0.0}, "ground_state": {"method": "r²SCAN", "program": "our DFT code", "energy_above_hull_meV_per_atom": 0, "magnetic_order": "none"}, "notes_on_the_results": {"notes": ["The supercell has 96 atoms, and its images lie 9.9 Å apart. In that cell, at one mean-value k-point, away from Γ, VASP relaxed three starting distortions with PBEsol, and then with r²SCAN the lowest that stayed localised and the likeliest that didn't. In r²SCAN, at that k-point, the undistorted cell's lowest empty orbital is 71% on W, 14% on O and 12% on In, counting only what lies within spheres about the atoms, which would miss much of it if it is s-like.", "No self-trapped electron was found. PBEsol kept the electron on a single In (one with 6 O neighbours), but in r²SCAN it spread too far to count as localised. So the trapping energy is given as 0. A large polaron, wider than the cell, isn't ruled out."]}, "run_times": {"this_property": ["Our DFT code, r²SCAN single point (24 atoms, 36 k-points): 14 s on 4 vCPUs (AMD EPYC).", "Our DFT code, r²SCAN DFPT Γ-point phonons, permittivity and Born charges with their ground state (24 atoms, 80 k-points, further k-points of its own for the field's response): 4.9 min on 16 vCPUs (AMD EPYC).", "pydefect, finite-size charge corrections, 3 runs: 2 s each on 4 vCPUs (Intel Xeon), summing to 6 s."]}}